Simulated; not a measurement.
{"material": "amorphous SiO₂/largely crystalline HfO₂ with an oxide layer of 50% C and 50% Gd", "family": "dipole layers between amorphous silica and largely crystalline hafnia", "design": {"dopant": "Gd", "codopant": "C", "share": 50}, "added_cations_1e14_per_cm2": {"C": 3.63, "Gd": 3.63}, "method": "Learned potentials made this structure. NEP89 quenched the two films, and PET-MAD relaxed them, and then, with every mass set to 25 u, melted the middle of the stack at 5000 K, held it at 3200 K for 4.5 ps, cooled it to 1400 K in 9 ps and then to 100 K, and relaxed it. r²SCAN in VASP at 420 eV (PAW, Γ point, dipole correction) then relaxed it for up to 12 steps, towards 0.12 eV/Å. Atoms tagged 0 stayed where the potentials put them, and those tagged 2 moved as one body. A threshold shift is the vacuum step of a blank, which is the same stack with a layer of HfO₂, less this stack's. The learned potential is poor for open 4f shells, so it melted Y in place of Gd, and only the DFT relaxation tells the two apart. There Gd is trivalent, with its 4f electrons held in the core, so their levels are left out of the gap. In trials with C alone, no chain of bonds joined the silica to the hafnia in 12 of 16 cells. The shift of such a cell is that of two separate faces with the oxide between them, and not of a bonded gate stack. About half of the carbon was free CO₂. Our DFT code has no PAW file of Eu, Gd or Yb with 4f in the core, so VASP calculated these cells. The undoped ones are our DFT code's.", "check_against_measurements": "This method missed its check: for six elements, differences between mean shifts were 0.32 V off, where 0.25 was allowed and predicting no change gives 0.44. That supports a large change's direction, and not its size. The other quantities are unchecked. No measured shift was compared for C. Measured with Gd alone, in other stacks: about −0.35 V from a cap of unknown dose, though +0.11 V without the gate's silicon overlayer (Caraveo-Frescas et al., Applied Physics Letters, 2012).", "limits": "There is no silicon channel, gate metal or fixed charge, and the layer was put at the interface by hand. The potentials have no explicit long-range electrostatics. PET-MAD's energies favour large dipoles more than r²SCAN's do, so it probably exaggerates differences between layers. The slab's free faces can set its gap. The melt's height is fixed by an assumed volume for each oxide, which the added thickness mostly repeats.", "note": "This is one small glass. Its step scatters from glass to glass by 0.6 to 1.2 V, depending on the layer, so only the mean of many is a prediction. A state's shares are of its weight inside VASP's PAW spheres, and another division would give other shares.", "zero_of_the_shifts": "The blank only adds HfO₂ to HfO₂, which should shift nothing, yet its vacuum step lies 0.26 ± 0.05 V from that of the stack with no layer, for an unknown cause. So the zero of these shifts is unsure by about that much, and those from the blank were mostly more negative than the measured ones.", "threshold_shift_of_all_cells_V": {"mean": -0.53, "standard_error": 0.09, "cells": 125, "mean_from_the_stack_with_no_layer": -0.276}, "r2SCAN": {"vacuum_step_hafnia_less_silica_eV": -0.777, "slab_gap_eV": 3.872, "highest_filled_state_shares": {"O": 0.92, "Si": 0.0, "Hf": 0.04, "C": 0.0, "Gd": 0.04}, "lowest_empty_state_shares": {"O": 0.49, "Si": 0.4, "Hf": 0.0, "C": 0.0, "Gd": 0.11}, "threshold_shift_V": 0.029, "largest_force_left_eV_per_angstrom": 0.4, "dopants": {"C": {"effective_coordination_number": 2.44, "oxygen_bond_angstrom": 1.226, "share_of_its_oxygens_on_Si": 0.1, "share_of_its_oxygens_on_Hf": 0.2}, "Gd": {"effective_coordination_number": 4.89, "oxygen_bond_angstrom": 2.268, "share_of_its_oxygens_on_Si": 0.19, "share_of_its_oxygens_on_Hf": 0.67}}, "Si_O_Si_bridges": 44, "oxygens_on_one_Si": 8, "O_O_bonds": 0}, "structure_from_the_learned_potentials": {"cell_angstrom": [10.5, 10.5, 30.0], "elements": "O Si Si O Si Si O O O O O O O O Si Si O Si O O Si O Si O O O O O O O O O Si Si Si Si O Si O O O O O O O O O Si Si Si O O Si O Si Si Si O O Si O Si O O O O O O O O Si O O O O Hf O Hf Hf O O Hf O O Hf O O O O O O O O O Hf O O O O Hf Hf O Hf Hf Hf O O Hf O Hf O O Hf Hf Hf O Hf O Hf Hf O Hf O O O O O O O O O O O O Hf O O Hf O O Hf Hf O O C O C O Gd O Gd C Gd O O O Gd O C O O O O O O O", "tags": "0011110101001001111010101000011110000011100111111000010001011110000010012121122121112112222211121212122112222122222112121111111221211112222112121111111111111111111111", "positions_angstrom": [[3.792, 8.636, 7.8], [7.759, 6.128, 6.067], [8.979, 0.958, 9.367], [5.13, 0.55, 11.441], [10.393, 8.816, 8.995], [1.45, 9.438, 11.73], [2.529, 9.743, 5.871], [3.916, 5.223, 9.998], [0.84, 8.974, 7.674], [9.728, 7.32, 9.143], [9.82, 1.981, 8.203], [0.315, 0.647, 6.183], [0.794, 9.148, 10.285], [5.934, 2.507, 5.777], [5.158, 8.145, 8.541], [4.1, 1.82, 11.846], [9.623, 0.848, 18.404], [3.07, 1.76, 9.002], [3.849, 1.776, 13.429], [5.305, 6.587, 8.159], [0.057, 1.693, 12.072], [7.894, 6.068, 7.678], [5.238, 7.189, 13.34], [7.062, 10.428, 5.731], [6.563, 3.149, 9.715], [6.581, 5.103, 5.619], [7.075, 1.338, 7.929], [5.059, 8.904, 5.494], [7.426, 7.683, 5.658], [5.082, 8.663, 10.054], [3.065, 9.398, 11.633], [4.662, 3.384, 11.668], [7.477, 4.153, 10.628], [0.003, 4.905, 6.206], [1.467, 10.311, 6.956], [2.9, 5.617, 6.0], [6.392, 8.9, 7.799], [5.436, 4.038, 6.084], [4.448, 6.057, 12.411], [5.41, 8.609, 12.566], [7.45, 0.873, 10.099], [0.161, 3.307, 6.053], [8.515, 2.015, 5.88], [6.396, 5.334, 10.9], [0.925, 0.318, 12.399], [9.854, 1.334, 10.654], [2.497, 3.241, 8.88], [8.296, 3.072, 13.552], [6.214, 1.615, 9.242], [7.073, 1.446, 6.31], [10.377, 5.223, 7.805], [4.625, 1.343, 8.508], [3.629, 8.592, 6.164], [8.801, 4.829, 9.856], [6.535, 8.962, 6.16], [9.963, 1.967, 6.583], [4.356, 5.309, 8.424], [0.9, 3.04, 11.774], [9.2, 5.596, 5.485], [4.872, 4.968, 11.322], [3.012, 1.539, 10.654], [4.667, 9.452, 11.416], [9.238, 9.936, 8.852], [1.372, 5.433, 5.532], [4.016, 4.548, 5.413], [2.956, 5.472, 7.626], [5.168, 4.098, 7.7], [2.117, 0.875, 8.03], [9.483, 1.939, 13.282], [3.246, 7.139, 5.592], [9.157, 5.873, 8.658], [0.896, 1.599, 17.322], [4.351, 7.351, 24.587], [8.679, 4.3, 14.494], [0.853, 10.165, 24.542], [6.315, 10.173, 20.421], [2.98, 1.211, 19.36], [0.853, 3.545, 23.052], [4.353, 8.797, 23.065], [4.129, 6.318, 20.454], [6.105, 4.96, 22.57], [2.628, 5.002, 20.446], [7.812, 3.995, 20.83], [2.63, 8.631, 19.012], [4.352, 3.544, 23.054], [0.763, 8.93, 20.92], [6.331, 6.588, 19.366], [6.104, 10.21, 22.58], [0.852, 4.911, 24.527], [7.85, 10.165, 24.541], [7.855, 4.912, 24.527], [2.603, 4.959, 22.571], [9.829, 3.511, 19.018], [6.206, 8.986, 18.743], [2.444, 10.059, 20.416], [7.85, 2.107, 24.583], [7.842, 8.969, 21.03], [7.85, 7.352, 24.586], [6.602, 6.595, 13.945], [6.101, 6.207, 24.157], [7.841, 7.508, 18.273], [4.35, 2.105, 24.585], [0.853, 8.799, 23.067], [5.159, 6.185, 15.938], [4.404, 2.501, 18.611], [2.603, 2.43, 22.77], [9.603, 7.684, 22.775], [7.852, 8.798, 23.066], [9.601, 10.211, 22.585], [5.965, 4.98, 20.414], [6.101, 7.684, 22.774], [2.602, 10.211, 22.583], [9.602, 6.206, 24.157], [9.601, 0.964, 24.166], [2.602, 6.207, 24.157], [0.517, 9.912, 17.314], [9.794, 4.954, 20.406], [0.852, 2.107, 24.582], [9.542, 10.136, 20.42], [6.102, 0.96, 24.164], [4.1, 6.642, 17.518], [4.525, 7.766, 19.075], [5.444, 10.425, 15.141], [2.645, 3.759, 18.816], [9.499, 7.129, 16.901], [4.627, 2.043, 16.725], [5.819, 1.271, 19.306], [9.601, 2.432, 22.772], [4.356, 10.163, 24.539], [4.302, 7.41, 14.648], [4.353, 4.911, 24.527], [4.354, 3.725, 20.892], [4.885, 4.383, 15.205], [8.014, 0.962, 20.555], [5.102, 2.507, 14.857], [9.603, 4.959, 22.57], [6.1, 2.432, 22.771], [7.851, 3.546, 23.053], [2.603, 7.685, 22.775], [1.026, 6.063, 19.867], [1.097, 2.425, 19.217], [2.602, 0.962, 24.165], [8.908, 6.311, 19.421], [0.852, 7.351, 24.586], [0.525, 6.932, 12.429], [0.976, 8.181, 12.687], [4.727, 9.977, 15.944], [10.15, 6.501, 13.204], [8.609, 6.386, 14.945], [9.22, 8.875, 18.913], [0.495, 7.769, 18.412], [8.688, 9.969, 15.066], [1.3, 4.355, 10.237], [8.805, 9.027, 14.393], [4.026, 9.53, 16.739], [1.0, 3.691, 20.966], [7.828, 2.475, 19.095], [6.927, 2.371, 14.131], [0.168, 0.564, 17.622], [6.005, 3.836, 18.749], [4.417, 9.274, 20.843], [7.997, 3.548, 11.99], [0.747, 0.891, 20.446], [6.941, 6.756, 16.591], [1.022, 6.283, 11.448], [8.548, 0.381, 15.757]]}, "structure_after_r2SCAN": {"cell_angstrom": [10.5, 10.5, 30.0], "elements": "O Si Si O Si Si O O O O O O O O Si Si O Si O O Si O Si O O O O O O O O O Si Si Si Si O Si O O O O O O O O O Si Si Si O O Si O Si Si Si O O Si O Si O O O O O O O O Si O O O O Hf O Hf Hf O O Hf O O Hf O O O O O O O O O Hf O O O O Hf Hf O Hf Hf Hf O O Hf O Hf O O Hf Hf Hf O Hf O Hf Hf O Hf O O O O O O O O O O O O Hf O O Hf O O Hf Hf O O C O C O Gd O Gd C Gd O O O Gd O C O O O O O O O", "tags": "0011110101001001111010101000011110000011100111111000010001011110000010012121122121112112222211121212122112222122222112121111111221211112222112121111111111111111111111", "positions_angstrom": [[3.792, 8.636, 7.8], [7.759, 6.128, 6.067], [9.041, 0.954, 9.392], [5.146, 0.404, 11.421], [10.422, 8.78, 9.003], [1.507, 9.213, 11.732], [2.529, 9.743, 5.871], [4.034, 5.167, 9.989], [0.84, 8.974, 7.674], [9.706, 7.314, 9.154], [9.82, 1.981, 8.203], [0.315, 0.647, 6.183], [0.874, 9.02, 10.268], [5.934, 2.507, 5.777], [5.158, 8.145, 8.541], [4.081, 1.657, 11.818], [10.349, -0.166, 18.255], [3.069, 1.722, 9.026], [3.791, 1.521, 13.379], [5.305, 6.587, 8.159], [0.124, 1.446, 12.142], [7.894, 6.068, 7.678], [5.291, 6.984, 13.349], [7.062, 10.428, 5.731], [6.561, 3.144, 9.691], [6.581, 5.103, 5.619], [7.075, 1.338, 7.929], [5.059, 8.904, 5.494], [7.426, 7.683, 5.658], [5.117, 8.579, 10.068], [3.113, 9.194, 11.693], [4.64, 3.213, 11.618], [7.51, 4.059, 10.654], [0.003, 4.905, 6.206], [1.467, 10.311, 6.956], [2.9, 5.617, 6.0], [6.392, 8.9, 7.799], [5.436, 4.038, 6.084], [4.437, 5.885, 12.442], [5.455, 8.41, 12.575], [7.519, 0.912, 10.105], [0.161, 3.307, 6.053], [8.515, 2.015, 5.88], [6.45, 5.2, 11.058], [0.939, 0.057, 12.416], [10.032, 1.368, 10.598], [2.473, 3.207, 9.016], [8.245, 2.653, 13.454], [6.227, 1.606, 9.242], [7.073, 1.446, 6.31], [10.377, 5.223, 7.805], [4.625, 1.343, 8.508], [3.629, 8.592, 6.164], [8.817, 4.786, 9.854], [6.535, 8.962, 6.16], [9.963, 1.967, 6.583], [4.356, 5.309, 8.424], [0.993, 2.804, 12.057], [9.2, 5.596, 5.485], [4.88, 4.817, 11.336], [2.988, 1.344, 10.637], [4.709, 9.299, 11.46], [9.282, 9.922, 8.908], [1.372, 5.433, 5.532], [4.016, 4.548, 5.413], [2.956, 5.472, 7.626], [5.168, 4.098, 7.7], [2.117, 0.875, 8.03], [9.422, 1.53, 13.221], [3.246, 7.139, 5.592], [9.157, 5.873, 8.658], [1.574, 0.471, 17.063], [4.716, 6.208, 24.397], [8.652, 3.775, 14.504], [1.219, 9.022, 24.352], [6.694, 9.134, 20.26], [3.317, 0.143, 19.264], [1.218, 2.402, 22.862], [4.719, 7.654, 22.875], [4.477, 5.162, 20.279], [6.47, 3.817, 22.381], [2.95, 3.87, 20.28], [8.185, 2.923, 20.638], [3.01, 7.59, 18.889], [4.718, 2.402, 22.865], [1.11, 7.82, 20.721], [6.717, 5.563, 19.31], [6.47, 9.067, 22.391], [1.218, 3.768, 24.338], [8.216, 9.022, 24.352], [8.22, 3.769, 24.338], [2.968, 3.816, 22.382], [10.204, 2.448, 18.813], [6.541, 7.956, 18.618], [2.805, 8.992, 20.279], [8.216, 0.964, 24.393], [8.213, 7.892, 20.839], [8.216, 6.209, 24.396], [6.669, 6.33, 13.883], [6.467, 5.064, 23.968], [8.19, 6.522, 18.21], [4.716, 0.962, 24.396], [1.218, 7.656, 22.878], [5.369, 5.659, 15.743], [4.716, 1.506, 18.604], [2.969, 1.288, 22.58], [9.968, 6.541, 22.586], [8.218, 7.655, 22.876], [9.967, 9.068, 22.396], [6.322, 3.905, 20.254], [6.467, 6.541, 22.585], [2.967, 9.068, 22.393], [9.967, 5.063, 23.968], [9.966, -0.179, 23.977], [2.968, 5.064, 23.968], [0.984, 8.79, 17.002], [10.144, 3.852, 20.221], [1.218, 0.964, 24.392], [9.935, 9.081, 20.269], [6.467, -0.183, 23.974], [4.39, 5.784, 17.397], [4.888, 6.711, 19.03], [5.308, 9.943, 14.915], [2.93, 2.657, 18.672], [9.756, 6.162, 16.792], [4.862, 1.425, 16.655], [6.129, 0.209, 19.159], [9.967, 1.289, 22.582], [4.722, 9.02, 24.349], [4.43, 7.103, 14.715], [4.719, 3.768, 24.338], [4.713, 2.581, 20.693], [5.024, 3.883, 15.02], [8.397, -0.116, 20.264], [5.124, 1.995, 14.805], [9.969, 3.816, 22.38], [6.466, 1.289, 22.581], [8.217, 2.403, 22.863], [2.968, 6.542, 22.585], [1.39, 4.945, 19.74], [1.396, 1.262, 19.05], [2.968, -0.181, 23.975], [9.352, 5.317, 19.295], [1.218, 6.208, 24.396], [0.564, 6.683, 12.314], [0.983, 7.924, 12.618], [4.725, 9.475, 15.826], [10.188, 6.198, 13.068], [8.747, 5.863, 14.864], [9.574, 7.924, 18.704], [0.853, 6.683, 18.309], [8.146, 9.857, 15.949], [0.961, 4.005, 10.33], [8.342, 8.895, 15.332], [4.172, 9.04, 16.739], [1.331, 2.562, 20.789], [8.164, 1.427, 18.786], [6.883, 1.892, 13.917], [0.812, -0.535, 17.358], [6.364, 2.801, 18.614], [4.788, 8.177, 20.703], [8.107, 3.318, 11.923], [1.125, -0.181, 20.418], [7.154, 5.989, 16.52], [1.07, 6.078, 11.306], [7.926, 0.326, 16.574]]}, "run_times": ["melt and quench of 2 cells with the learned potential PET-MAD, 64 runs (166 atoms): 3,452 to 7,091 s each on 4 vCPUs (AMD EPYC).", "r²SCAN relaxation in VASP, 126 runs (166 atoms): 1,033 to 8,499 s each on 16 vCPUs (AMD EPYC, Intel Xeon).", "HSE06 single point in VASP, 4 runs (166 atoms): 1,476 to 3,916 s each on 16 vCPUs (AMD EPYC)."]}